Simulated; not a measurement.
{"formula": "DyVO4", "space_group": "I4_1/a", "property": "electric field gradients and quadrupole couplings", "method": {"name": "r²SCAN", "program": "our DFT code", "known_error": "In our tests on 74 crystals, 83 quadrupole couplings of various elements lay typically 10% from the measured ones, and within 25% four times in five, though small ones can be far off."}, "notes": ["The gradients are for atoms at rest. Vzz is the tensor's principal value of largest size. A coupling is the size of eQVzz/h, for the isotope's tabulated quadrupole moment Q (Stone, IAEA, INDC(NDS)-0833, 2021).", "Any hyperfine field from the 4f moments of Dy is left out.", "The remaining notes are on the crystal's structure and ground state.", "Dy is calculated as trivalent, with its 4f electrons held in the core, so their moment and levels are left out. Its PAW file is pslibrary's, regenerated with an added f projector that was set by agreement with VASP.", "The gap in r²SCAN is usually too narrow, but the 4f levels that are left out, above all Pr's and Tb's, can really lie inside a wide gap, and make the real one narrower still."], "structure": {"origin_choice": 2, "cell": {"a": 5.02, "c": 11.179}, "sites": [["Dy", "4a", 0, 0.25, 0.125], ["V", "4b", 0, 0.25, 0.625], ["O", "16f", 0.145, 0.0039, 0.2945]], "relaxed_in": "r²SCAN", "starting_structure": "a calculated one from the Open Quantum Materials Database"}, "values": {"sites": {"Dy": {"Vzz_1e21_V_per_m2": null}, "V": {"Vzz_1e21_V_per_m2": 5.07, "asymmetry": 0.0, "Vzz_axis": "along c", "isotope": "51V", "quadrupole_coupling_size_MHz": 6.38, "highest_NQR_line_MHz": 1.37}, "O": {"Vzz_1e21_V_per_m2": 3.09, "asymmetry": 0.56, "isotope": "17O", "quadrupole_coupling_size_MHz": 1.91, "highest_NQR_line_MHz": 0.544}}}, "ground_state": {"method": "r²SCAN", "program": "our DFT code", "energy_above_hull_meV_per_atom": 22, "magnetic_order_without_4f_moments": "none"}, "notes_on_the_results": {"notes": ["In 10²¹ V/m², Vzz comes out as −7.52 (asymmetry 0.00) at Dy. That isn't given as a value, since the 4f electrons are frozen as a round shell, which leaves out their own gradient.", "By Löwdin's projections, V's d orbitals hold 3.22 electrons, and dxy + dx²−y² − (dxz + dyz)/2 − dz² is +0.08, with z along the axis of Vzz. These counts move charge from anions to cations, so they compare only between sites with like neighbours, and to about 0.03 electron. A positive imbalance makes Vzz more positive, but uneven p orbitals, which aren't counted, often outweigh it.", "The remaining notes are on the crystal's structure and ground state.", "The crystal lies 22 meV per atom above another structure of this formula, a measured one (COD 1526060) in space group I4_1/amd."]}, "run_times": {"this_property": ["Our DFT code, r²SCAN single point with electric field gradients (12 atoms, 256 k-points): 6 s on 4 vCPUs (AMD EPYC).", "Our DFT code, r²SCAN single point (12 atoms, 256 k-points): 9 s on 4 vCPUs (AMD EPYC).", "Together these used 60 vCPU-seconds."]}}